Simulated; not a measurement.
{"material": "amorphous Zr₆₂La₃₈ oxide", "family": "amorphous high-κ oxides", "design": {"base": "Zr", "second": "La", "second_percent": 38, "third": null, "third_percent": 0, "fourth": null, "fourth_percent": 0, "nitrogen": 0}, "nominal_atomic_percent": {"La": 13.52, "O": 64.41, "Zr": 22.06}, "method": "One cell of this glass, which learned potentials quenched from the melt and DFT then relaxed. One cell's values scatter about the glass's. Springs kept the hot anions from pairing. So fast a quench leaves more disorder than a real glass has, and the composition may really crystallise or unmix. VASP then calculated the cells in r²SCAN+rVV10 at one k-point, without spin. A cell counts as relaxed if no force is over 0.15 eV/Å. A learned potential proposes how the ions follow a strain or a field, and directions in which it slides are pinned. That can leave one cell's modulus a fifth too high. The moduli are Voigt's averages, an upper bound. Neighbours are counted within 1.32 times the cation's usual distance to its three nearest anions, and their means are over the cations. The mean bond length averages each kind of bond's median. The formation energy is from the elements' crystals and molecules, whose runs had their own cutoff and k-meshes, with no correction. The electrons' responses are plain r²SCAN's. The spectrum is of independent electrons on a finer mesh, with the empty bands raised by HSE06's shift. Tauc's line is fitted where α is 30,000 to 200,000 per cm, and no gap is given where it ends well below the cells' lowest transitions. The index is at 633 nm, from ε∞ in a finite field, with that spectrum's dispersion.", "check_against_measurements": {"summary": "Against measurements on dense films and bulk glasses of oxides and oxynitrides, this method's mean error, and its root-mean-square error in a change, were: density 1% low and 5% (45 cases); Young's modulus 18% low and 21% (29 cases); index 1% high and 3% (34 cases); dielectric constant κ 3% low and 37% (76 cases); Tauc gap 13% low and 23% (31 cases, and 1 with no value). Over amorphous materials of all sorts, they were 1% high and 2% for 50 bond lengths, and 1% high and 13% for 53 coordination numbers. No formation energy or thermal conductivity was compared.", "properties": {"density": {"bar": "met", "least_change_taken_as_resolved": "12%"}, "Young's modulus": {"bar": "missed, with an error in a change of 21% (23% among films), against a bar of 11% and 64% for predicting no change", "least_change_taken_as_resolved": "26%"}, "refractive index": {"bar": "missed, with an error in a change of 4.1% among films, against a bar of 3.5% and 19% for predicting no change", "least_change_taken_as_resolved": "7%"}, "dielectric constant κ": {"bar": "missed, with an error in a change of 37% (45% among films), against a bar of 15% and 90% for predicting no change", "least_change_taken_as_resolved": "57%"}, "Tauc gap": {"bar": "missed, with an error in a change of 23%, against a bar of 9% and 39% for predicting no change", "least_change_taken_as_resolved": "26%"}, "mean bond length": {"bar": "missed, with an error in a change of 2.7% among films, against a bar of 2% and 22% for predicting no change", "least_change_taken_as_resolved": "4%"}, "mean coordination number": {"bar": "missed, with an error in a change of 13% (15% among films), against a bar of 10% and 69% for predicting no change", "least_change_taken_as_resolved": "17%"}}}, "known_limit": "In the comparison with measurements, five of nine films with much La or Zr had a calculated κ of 1.6 to 1.8 times the measured one, though two of LaLuO₃ had a third too little. So a rise in κ that comes from adding either may not be real.", "atoms_in_the_cell": {"La": 14, "O": 67, "Zr": 23}, "density_g_per_cm3": 5.747, "youngs_modulus_gpa": 118.696, "mean_coordination": 6.541, "mean_bond_length_angstrom": 2.286, "formation_energy_ev_per_atom": -3.706, "static_dielectric_constant": 21.97, "refractive_index": 2.118, "tauc_gap_ev": 5.067, "bulk_modulus_gpa": 116.39, "shear_modulus_gpa": 44.621, "electronic_dielectric_constant": 4.339, "hse06_gap_between_levels_at_gamma_ev": 4.995, "failures": [], "structure_from_the_learned_potential": {"cubic_cell_side_angstrom": 11.414, "positions_angstrom": {"La": [[0.168, 2.629, 11.401], [7.722, 7.646, 11.006], [6.452, 7.837, 4.764], [6.528, 11.238, 10.865], [10.116, 4.96, 8.503], [1.227, 5.406, 4.527], [6.199, 1.993, 7.718], [8.178, 11.406, 5.264], [0.327, 0.868, 3.203], [0.313, 10.036, 6.164], [3.15, 7.555, 6.938], [9.422, 4.843, 1.845], [6.386, 5.75, 7.943], [9.435, 9.043, 2.497]], "O": [[7.895, 1.293, 9.321], [7.264, 5.085, 0.267], [1.511, 9.145, 8.084], [2.141, 9.889, 10.484], [1.868, 7.146, 2.683], [7.37, 3.654, 2.412], [4.219, 8.527, 3.942], [4.436, 0.827, 0.41], [10.677, 0.809, 9.931], [5.886, 3.889, 6.168], [5.029, 3.802, 3.558], [3.161, 3.618, 8.911], [5.257, 9.163, 0.04], [5.471, 7.758, 6.943], [2.425, 3.831, 11.375], [2.154, 10.866, 4.686], [4.152, 8.916, 8.988], [10.575, 0.879, 5.192], [8.699, 10.125, 0.284], [2.462, 1.421, 1.961], [7.539, 1.733, 0.412], [4.786, 3.397, 0.997], [1.917, 0.469, 7.326], [7.844, 4.063, 8.598], [5.677, 2.937, 9.836], [0.448, 0.124, 0.84], [7.479, 9.381, 6.543], [0.183, 9.718, 3.421], [9.125, 4.616, 4.287], [9.618, 3.744, 10.658], [3.736, 9.978, 6.839], [7.214, 9.515, 9.162], [0.431, 6.441, 9.188], [10.174, 7.959, 6.646], [3.111, 9.828, 1.871], [3.464, 5.576, 5.419], [10.037, 2.359, 1.831], [8.476, 6.982, 8.825], [6.649, 5.921, 3.343], [9.002, 11.327, 3.035], [10.879, 2.558, 7.372], [0.665, 3.74, 9.234], [0.213, 5.077, 0.834], [5.87, 6.749, 9.967], [2.486, 1.085, 10.054], [8.35, 1.807, 6.752], [1.951, 3.58, 6.142], [3.39, 6.295, 8.974], [8.701, 8.221, 4.406], [10.745, 6.537, 3.366], [0.171, 3.215, 4.062], [9.674, 10.768, 7.334], [7.691, 5.994, 5.881], [4.975, 11.396, 8.879], [2.082, 7.057, 11.132], [3.705, 1.787, 4.346], [3.89, 2.069, 6.915], [6.783, 8.79, 2.441], [9.538, 7.052, 0.99], [6.152, 0.91, 2.762], [5.76, 0.028, 6.184], [8.21, 2.301, 4.373], [10.405, 9.235, 9.446], [4.783, 6.751, 1.168], [1.519, 8.021, 5.332], [10.798, 5.111, 6.149], [0.046, 8.776, 0.347]], "Zr": [[7.661, 3.303, 10.528], [3.868, 2.601, 10.645], [0.46, 6.947, 1.307], [4.516, 1.932, 2.443], [0.822, 8.308, 9.802], [8.131, 1.637, 2.345], [10.49, 10.557, 11.051], [2.947, 10.707, 8.79], [2.116, 8.973, 3.632], [4.195, 7.592, 10.476], [5.805, 4.987, 1.719], [9.587, 1.158, 8.206], [1.781, 2.568, 7.787], [9.585, 6.548, 5.162], [7.133, 4.218, 4.458], [4.91, 8.622, 1.989], [5.743, 9.749, 7.653], [3.982, 3.618, 5.426], [3.637, 0.338, 5.814], [1.99, 5.152, 9.929], [10.155, 2.939, 5.364], [8.902, 8.817, 7.947], [2.55, 11.302, 0.606]]}}, "structure_relaxed_by_dft": {"cubic_cell_side_angstrom": 11.391, "positions_angstrom": {"La": [[0.188, 2.612, 11.376], [7.701, 7.648, 10.979], [6.438, 7.814, 4.76], [6.509, 11.209, 10.837], [10.097, 4.963, 8.483], [1.239, 5.384, 4.491], [6.189, 1.991, 7.701], [8.145, 11.375, 5.246], [0.336, 0.861, 3.207], [0.317, 10.008, 6.148], [3.141, 7.537, 6.925], [9.399, 4.822, 1.821], [6.365, 5.729, 7.948], [9.412, 9.033, 2.486]], "O": [[7.894, 1.302, 9.309], [7.261, 5.063, 0.269], [1.496, 9.139, 8.074], [2.142, 9.859, 10.472], [1.873, 7.117, 2.676], [7.343, 3.634, 2.405], [4.214, 8.521, 3.942], [4.432, 0.817, 0.429], [10.675, 0.795, 9.889], [5.873, 3.883, 6.162], [5.022, 3.792, 3.556], [3.151, 3.626, 8.896], [5.276, 9.144, 0.034], [5.465, 7.738, 6.941], [2.416, 3.819, 11.362], [2.152, 10.835, 4.667], [4.146, 8.905, 8.973], [10.564, 0.874, 5.203], [8.66, 10.105, 0.273], [2.445, 1.429, 1.951], [7.513, 1.725, 0.42], [4.758, 3.393, 0.998], [1.904, 0.466, 7.302], [7.843, 4.043, 8.567], [5.663, 2.957, 9.81], [0.442, 0.125, 0.84], [7.457, 9.359, 6.517], [0.181, 9.686, 3.412], [9.116, 4.623, 4.26], [9.602, 3.737, 10.64], [3.72, 9.952, 6.823], [7.198, 9.496, 9.135], [0.44, 6.432, 9.154], [10.161, 7.919, 6.647], [3.107, 9.807, 1.864], [3.452, 5.57, 5.419], [10.009, 2.362, 1.821], [8.45, 6.956, 8.815], [6.635, 5.908, 3.332], [9.003, 11.308, 3.035], [10.86, 2.574, 7.354], [0.657, 3.73, 9.226], [0.217, 5.061, 0.824], [5.845, 6.713, 9.968], [2.476, 1.084, 10.039], [8.331, 1.798, 6.728], [1.938, 3.573, 6.125], [3.389, 6.29, 8.954], [8.698, 8.233, 4.419], [10.729, 6.544, 3.345], [0.175, 3.214, 4.036], [9.647, 10.736, 7.321], [7.676, 5.976, 5.862], [4.962, 11.385, 8.868], [2.073, 7.036, 11.115], [3.677, 1.787, 4.336], [3.875, 2.068, 6.904], [6.781, 8.8, 2.457], [9.532, 7.044, 0.977], [6.147, 0.893, 2.794], [5.747, 0.032, 6.17], [8.214, 2.314, 4.363], [10.364, 9.198, 9.435], [4.777, 6.747, 1.162], [1.506, 7.991, 5.318], [10.782, 5.097, 6.123], [0.051, 8.772, 0.354]], "Zr": [[7.653, 3.284, 10.498], [3.861, 2.601, 10.623], [0.435, 6.933, 1.314], [4.506, 1.916, 2.441], [0.816, 8.29, 9.788], [8.119, 1.632, 2.343], [10.464, 10.536, 11.024], [2.935, 10.683, 8.769], [2.114, 8.941, 3.616], [4.176, 7.575, 10.47], [5.791, 4.977, 1.709], [9.577, 1.164, 8.18], [1.766, 2.566, 7.774], [9.575, 6.54, 5.138], [7.123, 4.212, 4.454], [4.911, 8.617, 1.99], [5.724, 9.732, 7.636], [3.975, 3.611, 5.419], [3.625, 0.335, 5.797], [1.983, 5.147, 9.919], [10.142, 2.943, 5.347], [8.881, 8.795, 7.924], [2.543, 11.279, 0.6]]}}, "run_times": ["melt and quench on the learned potential PET-MAD-S 1.6, 6 runs (101 to 104 atoms): 5,806 to 8,698 s each on 4 vCPUs (AMD EPYC).", "r²SCAN+rVV10 relaxation in VASP, 6 runs (101 to 104 atoms): 322 to 5,520 s each on 16 vCPUs (AMD EPYC, Intel Xeon).", "r²SCAN response to a field in VASP, 4 runs (101 to 104 atoms): 2,174 to 5,664 s each on 16 vCPUs (AMD EPYC, Intel Xeon).", "r²SCAN+rVV10 force constants in VASP, 4 runs (101 to 104 atoms): 860 to 1,287 s each on 16 vCPUs (AMD EPYC, Intel Xeon).", "r²SCAN+rVV10 elastic constants in VASP, 6 runs (101 to 104 atoms): 1,189 to 2,270 s each on 16 vCPUs (AMD EPYC, Intel Xeon).", "HSE06 levels in VASP, 4 runs (101 to 104 atoms): 405 to 517 s each on 16 vCPUs (AMD EPYC, Intel Xeon).", "r²SCAN optical spectrum in VASP, 4 runs (101 to 104 atoms): 870 to 1,701 s each on 16 vCPUs (AMD EPYC, Intel Xeon)."]}